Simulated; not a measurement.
{"formula": "Ce4O3Cl4", "space_group": "Pmm2", "property": "orbital make-up of the electronic states", "method": {"name": "r²SCAN+U (U = 1 eV on Ce), with Löwdin's projections of the states", "program": "dft", "known_error": "We haven't tested it with a U on an f shell, and without a U another choice of orbitals often changes a share by 10 to 60% of itself, and typically moves a centre by 0.1 eV, or by 0.3 for an early metal's d and 0.7 for a metal's p."}, "notes": ["The DFT code projects the states on free atoms' orbitals, made orthogonal by Löwdin's method, and our own script averages over energy, so counts and shares are approximate.", "A shell's centre is the mean energy of the middle 80% of its filled states, over all its element's atoms, and its marks are the means around their 10% and 90% points. Its count includes its share of the bonds, so a formally empty shell has one too.", "What a shell has below the lowest energy that is counted, as in the 2s bands of N, O and F, is left out, so its count can be short.", "Energies are from the valence-band top, and states are counted down to −12 eV. A shell may have gaps between its marks, so its centre is a mean and needn't be a level. Weight in a distant band can pull a mark far out, and the centre too.", "The U lowers the filled states of the shell that it acts on and raises the empty ones, so these figures depend on its size.", "The shares of the highest filled and the lowest empty state are means over any states that are degenerate with them. Those within 0.3 eV can differ, since a flatter band nearby can outweigh that state.", "The rest of the states lies in shells that aren't named, such as most elements' outer s, or in no orbital, as between the atoms. Most metals' empty p shells aren't projected on, so their neighbours' counts and shares take in part of that weight.", "The d shell of Ce is wide enough to take in part of the neighbours' states, so its weight in the filled states can be too high.", "These states are calculated without spin–orbit coupling, which would split Ce 4f.", "The remaining notes are on the crystal's structure and ground state.", "In our tests on UO₂, CeO₂ and CeF₃, the gap in r²SCAN+U was about 1 to 3 eV too narrow (against the measured gaps in Chen and Kaltsoyannis, J. Phys. Chem. C 126, 11426, 2022; Lukens et al., Chemical Science, 2023; and Itoh et al., Journal of Luminescence, 2009).", "r²SCAN+U can choose the wrong magnetic order, or give one to a crystal that really has none."], "caution": "The crystal's structure or ground state is in some doubt; see the notes after the results.", "structure": {"cell": {"a": 4.034, "b": 8.075, "c": 6.943}, "sites": [["Ce", "1a", 0, 0, 0], ["Ce", "1b", 0, 0.5, 0.0142], ["Ce", "2h", 0.5, 0.2479, 0.6481], ["O", "1c", 0.5, 0, 0.8255], ["O", "2g", 0, 0.2571, 0.8274], ["Cl", "1a", 0, 0, 0.4576], ["Cl", "1b", 0, 0.5, 0.4702], ["Cl", "2h", 0.5, 0.251, 0.1919]], "relaxed_in": "r²SCAN+U (U = 1 eV on Ce)", "starting_structure": "a calculated one from the Open Quantum Materials Database"}, "values": {"filled_shells": {"Ce 5d": {"electrons_per_atom": 1.4, "centre_eV": -4.58, "lower_mark_eV": -6.9, "upper_mark_eV": -0.2}, "Ce 4f": {"electrons_per_atom": 1.2, "centre_eV": -1.36, "lower_mark_eV": -4.0, "upper_mark_eV": -1.0}, "O 2p": {"electrons_per_atom": 4.7, "centre_eV": -5.09, "lower_mark_eV": -6.3, "upper_mark_eV": -4.4}, "Cl 3p": {"electrons_per_atom": 5.4, "centre_eV": -5.88, "lower_mark_eV": -7.0, "upper_mark_eV": -4.7}}, "shares_within_0.3_eV_of_the_valence_band_top_percent": {"Ce 5d": 71, "Ce 4f": 10, "Cl 3p": 3, "O 2p": 1, "the rest": 14}, "shares_within_0.3_eV_of_the_conduction_band_bottom_percent": {"Ce 4f": 85, "Ce 5d": 11, "Cl 3p": 1, "the rest": 2}, "shares_of_the_highest_filled_state_percent": {"Ce 5d": 75, "Ce 4f": 9, "Cl 3p": 6, "O 2p": 1, "the rest": 9}, "shares_of_the_lowest_empty_state_percent": {"Ce 4f": 73, "Ce 5d": 20, "O 2p": 1, "the rest": 5}, "other_spins_edge_below_the_valence_band_top_eV": 0.05, "other_spins_edge_above_the_conduction_band_bottom_eV": 0.28, "top_and_bottom_have_opposite_spins": true}, "ground_state": {"method": "r²SCAN+U", "program": "dft", "energy_above_hull_meV_per_atom": 0, "magnetic_order": "ferrimagnetic", "kind_of_order_is_decided_in_this_method": false}, "notes_on_the_results": {"notes": ["The remaining notes are on the crystal's structure and ground state.", "The lowest calculated mixture of competing phases rests on the fitted energy of Ce, with which that metal's compounds are usually off by 0.1 eV for each of its atoms, and seldom by over 0.3. Alloys and other metal-rich compounds of Ce are left out in r²SCAN+U, and one of them might lower the mixture.", "The magnetic order is undecided, since the lowest states are too close to rank with confidence.", "The gap depends on the order: in r²SCAN+U and on the same k-points, another state, with opposed spins and no net moment, has a gap that is 0.14 eV wider.", "The electrons with a U may settle in several states, and this is the lowest that a search found in this cell."]}, "run_times": {"this_property": ["r²SCAN+U single point with density of states (11 atoms, 140 k-points, 784-point k-mesh for the density of states, spin-polarised): 2.6 min on 16 vCPUs (Intel Xeon)."]}}